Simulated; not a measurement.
{"series": "β-Hydride elimination from NHMe in Zr(NHMe)Z3, in the gas", "what_changes": "the ligand Z, which stays", "about": "These values are gathered from the members' own records, and the series may have further members that aren't given here. A pair of members is compared in the methods that have both. The methods disagree on it if two put it in opposite orders, each by more than any stated margin, and it's otherwise too close to tell if one is within that margin. Signs are counted likewise. A percentage is null where the mean size is within the margin. Agreement between methods doesn't show that they're right.", "quantities": [{"quantity": "the reaction's enthalpy at 298 K, in kJ/mol", "methods_and_checks": ["Single points, in Gaussian bases, on PBE0-D3(BJ) structures, with shared vibrational and spin–orbit terms. CCSD(T) is in a triple-zeta basis, with MP2's correction to quadruple zeta. A member may never have been made. The check that follows covers only the members that are marked as within it. On 16 measured enthalpies of reductive elimination (of H2, CH4, SiH4 or a halogen, mostly from groups 13 and 14), ωB97M-V is off by a mean of 11 kJ/mol (3.7%), and passes the marks that were set beforehand."], "members": [{"member": "ZrCl3(NHMe) (Z = Cl)", "ωB97M-V": 235.3, "PBE0-D3(BJ)": 251.6, "r²SCAN-D4": 248.9, "ωB97M(2)": 241.1, "CCSD(T)": 235.3}, {"member": "Zr(NHMe)4 (Z = NHMe, methylamido)", "ωB97M-V": 198.6, "PBE0-D3(BJ)": 211.3, "r²SCAN-D4": 207.1, "ωB97M(2)": 201.3, "CCSD(T)": 197.5}, {"member": "Zr(NHMe)(NMe2)3 (Z = NMe2, dimethylamido)", "ωB97M-V": 192.8, "PBE0-D3(BJ)": 207.6, "r²SCAN-D4": 202.0, "ωB97M(2)": 194.7, "CCSD(T)": 190.8}, {"member": "Zr(NHMe)(OMe)3 (Z = OMe, methoxo)", "ωB97M-V": 193.2, "PBE0-D3(BJ)": 208.3, "r²SCAN-D4": 204.9, "ωB97M(2)": 195.7, "CCSD(T)": 192.7}], "agreement": {"margin": 4.0, "all methods": {"on_each_member's_sign": {"agree": 4, "disagree": 0}, "on_each_pair's_order": {"agree": 3, "disagree": 0, "too_close_to_tell": 3}}, "PBE0-D3(BJ) against ωB97M-V": {"on_each_member's_sign": {"agree": 4, "disagree": 0}, "on_each_pair's_order": {"agree": 3, "disagree": 0, "too_close_to_tell": 3}, "mean_difference": 14.7, "mean_absolute_difference_as_percent_of_the_mean_size": 7.2, "mean_absolute_difference_in_changes_between_members_as_percent_of_their_mean_size": 8.4}, "r²SCAN-D4 against ωB97M-V": {"on_each_member's_sign": {"agree": 4, "disagree": 0}, "on_each_pair's_order": {"agree": 4, "disagree": 0, "too_close_to_tell": 2}, "mean_difference": 10.8, "mean_absolute_difference_as_percent_of_the_mean_size": 5.2, "mean_absolute_difference_in_changes_between_members_as_percent_of_their_mean_size": 13.4}, "ωB97M(2) against ωB97M-V": {"on_each_member's_sign": {"agree": 4, "disagree": 0}, "on_each_pair's_order": {"agree": 5, "disagree": 0, "too_close_to_tell": 1}, "mean_difference": 3.22, "mean_absolute_difference_as_percent_of_the_mean_size": 1.6, "mean_absolute_difference_in_changes_between_members_as_percent_of_their_mean_size": 9.0}, "CCSD(T) against ωB97M-V": {"on_each_member's_sign": {"agree": 4, "disagree": 0}, "on_each_pair's_order": {"agree": 5, "disagree": 0, "too_close_to_tell": 1}, "mean_difference": -0.9, "mean_absolute_difference_as_percent_of_the_mean_size": 0.4, "mean_absolute_difference_in_changes_between_members_as_percent_of_their_mean_size": 5.0}}}, {"quantity": "the saddle point's enthalpy over the separate reactants at 298 K, in kJ/mol", "methods_and_checks": ["Single points, in Gaussian bases, on PBE0-D3(BJ) structures, with shared vibrational and spin–orbit terms. CCSD(T) is in a triple-zeta basis, with MP2's correction to quadruple zeta. A member may never have been made. The check that follows covers only the members that are marked as within it. A check on 9 measured activation energies (of β-hydride elimination from alkyls of B, Al and Ga, and of the decay of SiH4, Si2H6 and GeH4) missed its marks, as only 5 gave a saddle in PBE0. With ωB97M-V added for such saddles, 9 of the same cases give one, and ωB97M-V is off by a mean of 10 kJ/mol (6.3%), and most on Si2H6, whose saddle lies under its products. Its changes between like molecules are 83% off, and too few are clear for a verdict."], "members": [{"member": "ZrCl3(NHMe) (Z = Cl)", "note": "In enthalpy the saddle lies below the separate products, so parting those takes more than this barrier.", "ωB97M-V": 180.6, "PBE0-D3(BJ)": 191.6, "r²SCAN-D4": 186.0, "ωB97M(2)": 185.0, "CCSD(T)": 181.8}, {"member": "Zr(NHMe)4 (Z = NHMe, methylamido)", "note": "PBE0-D3(BJ) gave no saddle here that could be followed down to both sides, so for this barrier the structures and vibrations of the saddle and the reactants are ωB97M-V's. In enthalpy the saddle lies below the separate products, so parting those takes more than this barrier.", "ωB97M-V": 165.5, "PBE0-D3(BJ)": 170.2, "r²SCAN-D4": 158.4, "ωB97M(2)": 167.3, "CCSD(T)": 165.1}, {"member": "Zr(NHMe)(NMe2)3 (Z = NMe2, dimethylamido)", "note": "In enthalpy the saddle lies below the separate products, so parting those takes more than this barrier.", "ωB97M-V": 169.8, "PBE0-D3(BJ)": 181.8, "r²SCAN-D4": 175.3, "ωB97M(2)": 172.0, "CCSD(T)": 168.5}, {"member": "Zr(NHMe)(OMe)3 (Z = OMe, methoxo)", "note": "In enthalpy the saddle lies below the separate products, so parting those takes more than this barrier.", "ωB97M-V": 169.0, "PBE0-D3(BJ)": 179.6, "r²SCAN-D4": 168.4, "ωB97M(2)": 172.0, "CCSD(T)": 170.2}], "agreement": {"margin": 4.0, "all methods": {"on_each_member's_sign": {"agree": 4, "disagree": 0}, "on_each_pair's_order": {"agree": 3, "disagree": 0, "too_close_to_tell": 3}}, "PBE0-D3(BJ) against ωB97M-V": {"on_each_member's_sign": {"agree": 4, "disagree": 0}, "on_each_pair's_order": {"agree": 4, "disagree": 0, "too_close_to_tell": 2}, "mean_difference": 9.57, "mean_absolute_difference_as_percent_of_the_mean_size": 5.6, "mean_absolute_difference_in_changes_between_members_as_percent_of_their_mean_size": 48.4}, "r²SCAN-D4 against ωB97M-V": {"on_each_member's_sign": {"agree": 4, "disagree": 0}, "on_each_pair's_order": {"agree": 4, "disagree": 0, "too_close_to_tell": 2}, "mean_difference": 0.8, "mean_absolute_difference_as_percent_of_the_mean_size": 2.7, "mean_absolute_difference_in_changes_between_members_as_percent_of_their_mean_size": 95.0}, "ωB97M(2) against ωB97M-V": {"on_each_member's_sign": {"agree": 4, "disagree": 0}, "on_each_pair's_order": {"agree": 4, "disagree": 0, "too_close_to_tell": 2}, "mean_difference": 2.85, "mean_absolute_difference_as_percent_of_the_mean_size": 1.7, "mean_absolute_difference_in_changes_between_members_as_percent_of_their_mean_size": 18.7}, "CCSD(T) against ωB97M-V": {"on_each_member's_sign": {"agree": 4, "disagree": 0}, "on_each_pair's_order": {"agree": 3, "disagree": 0, "too_close_to_tell": 3}, "mean_difference": 0.175, "mean_absolute_difference_as_percent_of_the_mean_size": 0.6, "mean_absolute_difference_in_changes_between_members_as_percent_of_their_mean_size": 19.7}}}]}